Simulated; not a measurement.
{"formula": "FeCo6Rh", "space_group": "Amm2", "property": "magnetocrystalline anisotropy and orbital moments", "method": {"name": "r²SCAN with spin–orbit coupling, in the projected form, by second variation, summed by tetrahedra, without the spins' canting", "program": "dft", "known_error": "On 20 ferromagnetic metals in our tests, given their measured structures and orders, it had the measured easy direction for 16 and the anisotropy constant within a factor of two for 10, but another order can reverse its sign. r²SCAN has no unique form for spins that can tilt. On 60 random magnets with small cells, in the DFT code but with smearing, older PAW data and coarser k-meshes, the spin–orbit part in its multicollinear form, which we trust less, differed from the projected form's by a median of 21%, and had the other sign for 6."}, "notes": ["The anisotropy is for 0 K, and includes the dipolar energy. We haven't tested the orbital moments against measurements.", "An element's sites are numbered as they come in the structure.", "The remaining notes are on the crystal's structure and ground state.", "r²SCAN puts the magnetic metals Cr, Fe and Co too low in energy beside many of their compounds, so one that has been made can seem unstable, most of all where that element is among its competing phases.", "r²SCAN can give a metal moments that are too large, or that the real one lacks, and can choose the wrong order."], "caution": "Some of these results are doubtful; see the notes after them.", "structure": {"cell": {"a": 3.554, "b": 7.213, "c": 7.171}, "sites": [["Fe", "2a", 0, 0, 0], ["Co", "2a", 0, 0, 0.4875], ["Co", "2b", 0.5, 0, 0.2465], ["Co", "4d", 0, 0.2442, 0.2443], ["Co", "4e", 0.5, 0.2457, 0.4943], ["Rh", "2b", 0.5, 0, 0.7435]], "relaxed_in": "r²SCAN", "starting_structure": "a calculated one from the Alexandria database"}, "values": {"anisotropy_constant_MJ_per_m3": 0.03, "anisotropy_energy_meV_per_magnetic_atom": 0.0025, "easy_axis": "a", "hard_axis": "b", "direction_is_clear_of_the_k_point_error": false, "spin_magnetisation_T": 1.91, "orbital_moments_μB": {"spins along a": {"Fe": 0.059, "Co1": 0.076, "Co2": 0.081, "Co3": 0.077, "Co4": 0.081, "Rh": 0.058}, "spins along c": {"Fe": 0.058, "Co1": 0.078, "Co2": 0.081, "Co3": 0.08, "Co4": 0.079, "Rh": 0.058}}}, "ground_state": {"method": "r²SCAN", "program": "dft", "energy_above_hull_meV_per_atom": 54, "magnetic_order": "ferromagnetic"}, "notes_on_the_results": {"notes": ["Spin–orbit coupling is added to the collinear state by second variation. In r²SCAN the spin moments within atomic spheres are Fe 3.05, Co1 2.03, Co2 1.94, Co3 2.01, Co4 2.01, Rh 0.83 μB. The magnetic atoms are taken to be those of Fe, Co1, Co2, Co3 and Co4.", "The easiest direction comes out as a. Spins along c cost 0.0025 meV per magnetic atom more, and along b, the hardest, 0.0133. The barrier between the first two is K = 0.030 MJ/m³, to within about 0.042 from the k-points and how they are summed. K is too near its error, so which direction is easier isn't settled.", "In meV per magnetic atom, the energy along c less that along a is made of −0.0005 from spin–orbit coupling in second variation with smearing, +0.0018 from removing the smearing and +0.0011 from the dipolar fields between the atoms (without a sample's shape). Half the change in each element's spin–orbit energy is Fe +0.0043, Co −0.0025, Rh −0.0032. That splits what two elements cause together equally between them, and would add up to the first part if second order were exact. The shares leave out what removing the smearing adds, so they are at best a rough guide to which element causes the anisotropy.", "Orbital moments are means over a site's atoms, projected on orthogonalised (Löwdin) atomic orbitals, in second variation, and positive where parallel to the atom's spin.", "The anisotropy field 2|K|/M would be 0.0394 T and the hardness 0.10, but no field, magnetic hardness or energy product is given as a value, since K's sign isn't settled.", "The elements' parts nearly cancel, so second variation may be far off a self-consistent result.", "The dipolar part is summed over the spin density of the run without spin–orbit coupling. It leaves out each atom's field on itself, taking an atom to be all the points that lie nearest to it.", "In its projected form, r²SCAN sees the spin density only along the direction that is being tested, so a tilt of the spins away from that direction has no exchange field. Symmetry lets the spins cant when they lie along some of these directions. The projected form leaves out the energy of that canting, which can exceed the whole anisotropy, and reverse its sign.", "The finest k-mesh has 3,456 points. The directions' energies are summed on it by tetrahedra, which have no smearing but converge more slowly with the k-mesh. The density, the spin and orbital moments and the elements' shares have a Gaussian smearing of 0.1 eV. The PAW data and the cutoff, of 561 eV, are the defaults of the DFT code.", "The remaining notes are on the crystal's structure and ground state.", "The ground state leaves out spin–orbit coupling, which is strong on Rh, and can change or remove the moments, and with them the order and any gap."]}, "run_times": {"this_property": ["r²SCAN single point (8 atoms, 432 k-points, spin-polarised): 31 s on 4 vCPUs (Intel Xeon).", "NumPy and SciPy, dipolar sum over the spin density: 3 s on 4 vCPUs (Intel Xeon).", "r²SCAN single point with force-theorem magnetic anisotropy, continued from the converged state (8 atoms, 432 k-points, 3,456-point k-mesh for the non-self-consistent bands, spin-polarised): 6.0 min on 4 vCPUs (Intel Xeon).", "Together these used 26 vCPU-minutes."]}}